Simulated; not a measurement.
{"formula": "Cs2LiMn(CN)6", "space_group": "Fm-3m", "property": "lattice thermal conductivity", "of": {"temperature_K": 300}, "method": {"name": "the phonons' Boltzmann equation by relaxation times, with three-phonon and isotope scattering but none by spins, and wave-like tunnelling between branches, on forces from r²SCAN", "program": "The DFT code and phono3py 4.13, with our own scripts for the force constants", "known_error": "In our tests near 300 K, some in PBEsol, crystals that were too anharmonic for this method or had imaginary modes came out at 0.3 to 4 times the measured value."}, "notes": ["The remaining notes are on the crystal's structure and ground state.", "r²SCAN can choose the wrong magnetic order, or give one to a crystal that really has none."], "caution": "Some of these results are doubtful; see the notes after them.", "structure": {"cell": {"a": 10.624}, "sites": [["Cs", "8c", 0.25, 0.25, 0.25], ["Li", "4a", 0, 0, 0], ["Mn", "4b", 0.5, 0.5, 0.5], ["C", "24e", 0.3154, 0, 0], ["N", "24e", 0.2058, 0, 0]], "relaxed_in": "r²SCAN", "starting_structure": "a measured one from the Crystallography Open Database"}, "values": {"conductivity_W_per_m_K": null}, "ground_state": {"method": "r²SCAN", "program": "dft", "energy_above_hull_meV_per_atom": 164, "magnetic_order": "antiferromagnetic"}, "notes_on_the_results": {"notes": ["The conductivity isn't settled, since the fitted force constants give imaginary phonons, among them one of 39i cm⁻¹ at Γ, with 75% of its kinetic energy on N and 25% on C, so the crystal may be unstable at 0 K in this method, though the error from the fit or the k-points can be as large in a soft mode.", "With the imaginary modes simply left out, phono3py gives 0.82 W/(m K) at 300 K, as a mean over directions. That is by relaxation times and tunnelling, and without four-phonon scattering. It may be far off, and counts as no value. In our test in DFT, five real crystals with modes of up to 110i cm⁻¹ came out at 0.3 to 1.9 times their measured conductivities.", "The forces are those of the antiferromagnetic state that was calculated, at 0 K. Its spins then have less symmetry than the crystal, so the fit averages the force constants over their domains, and misses the harmonic forces by 5.1%. Heat that the spins carry is left out, and so is their scattering of phonons. That scattering would lower the lattice's part, above all where the spins are disordered. In our test at 300 K, MnF₂, MnO and MnTe, and NiO and Fe₂O₃ with a U, came out at 0.7 to 1.4 times their measured conductivities, but Cr₂O₃ at 3.4 times.", "Its harmonic spectrum, by frozen waves, isn't settled, since shifts of the atoms by about 0.003 Å changed the energy or the moments by more than harmonic forces allow. So its stability isn't known, and the same may have spoilt the numbers here.", "The remaining notes are on the crystal's structure and ground state.", "In its magnetic order, a distortion strains the crystal by up to 0.2% and shifts atoms by up to 0.02 Å, which is averaged out in the structure that is given.", "Without a U, the gap in r²SCAN of a compound with moments on an open d shell can be several times too narrow."]}, "run_times": {"this_property": ["Drawing of randomly displaced supercells: 1 s on 4 vCPUs (Intel Xeon).", "r²SCAN single point, 24 runs (spin-polarised): from 49 s (96 atoms, 4 k-points) to 5.6 min (160 atoms, 2×2×2 k-mesh) on 16 vCPUs (AMD EPYC), summing to 60 min.", "PBEsol+U single point, 2 runs (32 atoms, 3×3×3 k-mesh, spin-polarised): 14 to 41 s each on 4 vCPUs (AMD EPYC).", "PBEsol+U single point, 3 runs (32 atoms, spin-polarised): from 12 s (18 k-points) to 43 s (72 k-points) on 16 vCPUs (AMD EPYC), summing to 76 s.", "PBEsol+U search for the lowest filling of the orbitals, 2 runs (32 atoms, 4 k-points, spin-polarised, light settings): 4.2 to 4.9 min each on 4 vCPUs (AMD EPYC).", "PBEsol+U relaxation, 2 runs (32 atoms, spin-polarised): 29 s (18 k-points, 8 steps) and 76 s (3×3×3 k-mesh, 10 steps) on 16 vCPUs (AMD EPYC).", "PBEsol+U single point with band energies, 2 runs (32 atoms, 72 k-points, spin-polarised): 28 s (bands at 14 k-points) and 45 s (bands at 80 k-points) on 16 vCPUs (AMD EPYC).", "PBEsol+U DFPT permittivity and Born charges with their ground state (32 atoms, 24 k-points, further k-points of its own for the field's response, spin-polarised): 4.4 min on 16 vCPUs (AMD EPYC).", "phono3py, harmonic phonons, after a fit of force constants to given forces (16 atoms, 343 q-points): 13 s on 16 vCPUs (AMD EPYC).", "phono3py, phonon Boltzmann transport by relaxation times with three-phonon scattering, after a fit of force constants to given forces (16 atoms, 343 q-points): 20 s on 16 vCPUs (AMD EPYC).", "Together these used 19 vCPU-hours."]}}